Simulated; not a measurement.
{"material": "amorphous P₀.₇Hf₀.₃O₂.₃₅ on GaN", "family": "amorphous insulators on GaN and silicon carbide", "design": {"channel": "GaN", "host": "P", "guest": "Hf", "share": 0.3, "nitrogen": 0}, "what": "one cell of amorphous P₀.₇Hf₀.₃O₂.₃₅", "formula": "Hf10O75P22", "method": "Quenched from the melt with the learned potential PET-MAD, which also gave the vibrations, and relaxed with its cell in r²SCAN (our DFT code). The gap with vibrations is from one snapshot, so its difference from the gap at rest is noisy. A gap is at Γ. It passes over one filled level for every 20 anions, and up to as many empty ones that are spread over fewer than ten atoms. The optical permittivity is from r²SCAN in VASP.", "check_against_measurements": {"summary": "Barriers for holes were compared with 18 photoemission values from three groups, mostly of simple oxides on GaN. A change of insulator within one group's values was 0.63 eV off, against 1.03 eV for predicting no change, but among the metal oxides alone it was hardly better than predicting no change. Barriers for electrons failed the same check (1.6 eV off, no better than no change), and oxynitrides, the interface's own dipole and the other properties are unchecked.", "properties": {"barrier for holes": {"bar": "missed, with an error in a change of 0.63 eV, where 0.5 was allowed and predicting no change gives 1.03", "least_change_taken_as_resolved": "0.65 eV"}}, "failed": {"barrier for electrons": "an error in a change of 1.63 eV, against a bar of 0.50 and 1.60 for predicting no change"}}, "known_limit": "Against 12 measured cases on GaN and SiC, ten of this method's conduction edges were within about 0.8 eV, as often high as low. MgO's was about 3 eV too low, and that of an oxide of Al and Ti 1.5 eV too high. So a change in the barrier for electrons between insulators was no better than predicting none.", "caveats": ["By our own rule, a cell is partly crystallised if its cations' strongest Bragg peak is over half a perfect crystal's. Glassy ones have 0.15 to 0.4 of it, and some lie between.", "The hybrid's gaps of these glasses can miss those of real films by about 2 eV either way. Silica's is 9.9 eV against a measured 8.9 (Afanas'ev and Stesmans, 2000), and MgO's barriers on GaN are 2.3 eV for holes and 0.1 for electrons, against a measured 1.2 and 2.8 (Supardan and colleagues, 2019)."], "quench_ps": 13.8, "partly_crystallised": false, "density_g_cm3": 3.133, "optical_permittivity_zz": 2.301, "gap_ev": {"r2scan": 5.592, "hse06": 6.784, "dielectric_dependent_pbe0": 9.483, "dielectric_dependent_pbe0_with_vibrations": 8.569}, "cations": {"Hf": {"anions_around": 6.1, "median_bond_angstrom": 2.076}, "P": {"anions_around": 4.0, "median_bond_angstrom": 1.535}}, "largest_force_left_ev_angstrom": 0.2, "structure_from_learned_potential": {"lattice_angstrom": [[12.613, 0.0, 0.0], [0.0, 12.613, 0.0], [0.0, 0.0, 12.613]], "sites_fractional": [["P", 0.0442, 0.6171, 0.6369], ["Hf", 0.5978, 0.5661, 0.8151], ["P", 0.2939, 0.0919, 0.0372], ["O", 0.3901, 0.7709, 0.6051], ["P", 0.949, 0.5891, 0.8377], ["O", 0.0844, 0.5042, 0.6502], ["Hf", 0.2832, 0.6598, 0.5563], ["O", 0.1296, 0.6928, 0.5947], ["O", 0.4179, 0.1069, 0.7504], ["O", 0.2088, 0.134, 0.9643], ["O", 0.5393, 0.6741, 0.9681], ["P", 0.8062, 0.9774, 0.1947], ["O", 0.8771, 0.9056, 0.1296], ["O", 0.9467, 0.6262, 0.5674], ["O", 0.1959, 0.0929, 0.3379], ["O", 0.0383, 0.3404, 0.0068], ["O", 0.3889, 0.0783, 0.9653], ["O", 0.4653, 0.9583, 0.1458], ["Hf", 0.1245, 0.3737, 0.751], ["P", 0.1176, 0.3116, 0.4789], ["Hf", 0.0959, 0.4031, 0.1455], ["P", 0.3205, 0.5604, 0.8113], ["O", 0.3259, 0.8146, 0.089], ["O", 0.3839, 0.2945, 0.9752], ["O", 0.1249, 0.7182, 0.0264], ["O", 0.1721, 0.4791, 0.2728], ["O", 0.9432, 0.7118, 0.1207], ["Hf", 0.7232, 0.4697, 0.0654], ["P", 0.5064, 0.7679, 0.6323], ["O", 0.6979, 0.6895, 0.8706], ["O", 0.2068, 0.2507, 0.7835], ["O", 0.5941, 0.4764, 0.1532], ["O", 0.3246, 0.891, 0.2739], ["O", 0.4967, 0.729, 0.1592], ["O", 0.2883, 0.6203, 0.7104], ["O", 0.4022, 0.547, 0.5411], ["P", 0.852, 0.4339, 0.2396], ["O", 0.7703, 0.3598, 0.1906], ["P", 0.3594, 0.914, 0.1489], ["P", 0.5247, 0.9672, 0.5079], ["O", 0.0489, 0.5442, 0.0863], ["O", 0.2223, 0.2853, 0.4157], ["O", 0.3717, 0.5565, 0.1325], ["O", 0.9858, 0.3138, 0.8191], ["P", 0.1546, 0.1999, 0.3341], ["P", 0.5235, 0.1003, 0.6921], ["O", 0.1195, 0.305, 0.5963], ["O", 0.5906, 0.4098, 0.7251], ["O", 0.2415, 0.3665, 0.0871], ["O", 0.8373, 0.4714, 0.3561], ["P", 0.6603, 0.712, 0.9827], ["O", 0.6617, 0.7105, 0.2678], ["O", 0.8174, 0.0909, 0.2081], ["O", 0.8544, 0.4009, 0.9596], ["O", 0.9495, 0.6525, 0.9413], ["O", 0.3097, 0.6301, 0.9102], ["O", 0.6117, 0.9834, 0.4358], ["O", 0.7379, 0.6284, 0.4855], ["O", 0.4833, 0.0636, 0.5742], ["O", 0.131, 0.259, 0.2343], ["P", 0.3841, 0.8432, 0.3705], ["O", 0.4974, 0.6111, 0.3196], ["O", 0.4974, 0.805, 0.3401], ["P", 0.6472, 0.6026, 0.5554], ["P", 0.5096, 0.3317, 0.6922], ["P", 0.4717, 0.4602, 0.4983], ["O", 0.4121, 0.9327, 0.453], ["O", 0.5484, 0.88, 0.5976], ["O", 0.8497, 0.555, 0.7904], ["O", 0.6111, 0.0379, 0.7317], ["O", 0.5611, 0.2206, 0.6665], ["O", 0.4153, 0.3141, 0.7618], ["Hf", 0.3342, 0.1991, 0.8524], ["P", 0.1304, 0.52, 0.3763], ["P", 0.5439, 0.7088, 0.2661], ["O", 0.6851, 0.8146, 0.0382], ["O", 0.0206, 0.6554, 0.7563], ["O", 0.8611, 0.7279, 0.3178], ["O", 0.7203, 0.6347, 0.0617], ["O", 0.267, 0.995, 0.1108], ["O", 0.3155, 0.1807, 0.1248], ["O", 0.5346, 0.7317, 0.7393], ["O", 0.6729, 0.5848, 0.6684], ["O", 0.0531, 0.2229, 0.4196], ["O", 0.84, 0.5341, 0.17], ["P", 0.0272, 0.6612, 0.0515], ["Hf", 0.3919, 0.677, 0.0421], ["Hf", 0.465, 0.4767, 0.2279], ["O", 0.0228, 0.4878, 0.8706], ["O", 0.5629, 0.695, 0.5435], ["O", 0.2448, 0.4643, 0.8155], ["O", 0.5906, 0.5015, 0.505], ["O", 0.6459, 0.4771, 0.9289], ["O", 0.2197, 0.5584, 0.4457], ["O", 0.3135, 0.7607, 0.4186], ["P", 0.9636, 0.3778, 0.9205], ["Hf", 0.7967, 0.7579, 0.1745], ["O", 0.4182, 0.3337, 0.1715], ["O", 0.4654, 0.3624, 0.5751], ["Hf", 0.8827, 0.6155, 0.4122], ["O", 0.964, 0.3871, 0.233], ["P", 0.3405, 0.2993, 0.0877], ["O", 0.7279, 0.9031, 0.2453], ["O", 0.4511, 0.4194, 0.3892], ["O", 0.4382, 0.5312, 0.8044], ["O", 0.0397, 0.5964, 0.3664], ["O", 0.0763, 0.4219, 0.4417]]}, "structure_after_r2scan": {"lattice_angstrom": [[12.292, -0.941, 0.225], [-0.941, 12.718, 0.231], [0.225, 0.231, 12.509]], "sites_fractional": [["P", 0.0328, 0.6003, 0.6524], ["Hf", 0.5942, 0.5786, 0.8067], ["P", 0.2941, 0.0796, 0.0474], ["O", 0.3998, 0.7772, 0.6071], ["P", 0.984, 0.5952, 0.8898], ["O", 0.062, 0.4903, 0.6725], ["Hf", 0.2867, 0.6537, 0.5623], ["O", 0.1308, 0.6799, 0.607], ["O", 0.3751, 0.1048, 0.7419], ["O", 0.1984, 0.0886, 0.9769], ["O", 0.5454, 0.6858, 0.9519], ["P", 0.8193, 0.909, 0.0285], ["O", 0.8956, 0.8239, 0.01], ["O", 0.937, 0.6069, 0.5813], ["O", 0.0822, 0.0686, 0.3574], ["O", 0.9899, 0.3352, 0.0381], ["O", 0.3944, 0.1002, 0.9725], ["O", 0.4982, 0.0116, 0.1646], ["Hf", 0.1015, 0.3559, 0.769], ["P", 0.065, 0.2919, 0.5016], ["Hf", 0.0746, 0.3882, 0.1674], ["P", 0.316, 0.5541, 0.8173], ["O", 0.4042, 0.8514, 0.0591], ["O", 0.3469, 0.2978, 0.9768], ["O", 0.2252, 0.7074, 0.0801], ["O", 0.1619, 0.457, 0.2958], ["O", 0.0239, 0.714, 0.1243], ["Hf", 0.7242, 0.498, 0.0466], ["P", 0.52, 0.7825, 0.6285], ["O", 0.7156, 0.7001, 0.8511], ["O", 0.1758, 0.2386, 0.8039], ["O", 0.59, 0.4974, 0.1379], ["O", 0.363, 0.8643, 0.2588], ["O", 0.5254, 0.7368, 0.1525], ["O", 0.2835, 0.6139, 0.7179], ["O", 0.4004, 0.5491, 0.5488], ["P", 0.8321, 0.465, 0.2394], ["O", 0.7467, 0.3908, 0.1851], ["P", 0.4054, 0.9319, 0.1445], ["P", 0.5384, 0.9878, 0.5071], ["O", 0.092, 0.5373, 0.0991], ["O", 0.1598, 0.2574, 0.4298], ["O", 0.3695, 0.5635, 0.1409], ["O", 0.9555, 0.2982, 0.8468], ["P", 0.066, 0.1783, 0.3579], ["P", 0.4906, 0.1032, 0.6946], ["O", 0.0787, 0.2882, 0.619], ["O", 0.5907, 0.4181, 0.7175], ["O", 0.2098, 0.3363, 0.1112], ["O", 0.808, 0.5017, 0.3535], ["P", 0.6717, 0.7297, 0.9588], ["O", 0.698, 0.7222, 0.2583], ["O", 0.8424, 0.0153, 0.9802], ["O", 0.8157, 0.3843, 0.9636], ["O", 0.0839, 0.66, 0.9417], ["O", 0.319, 0.6218, 0.9149], ["O", 0.6307, 0.0458, 0.4464], ["O", 0.7491, 0.667, 0.4764], ["O", 0.4653, 0.0519, 0.5784], ["O", 0.0492, 0.244, 0.2599], ["P", 0.4206, 0.8322, 0.3607], ["O", 0.5164, 0.6164, 0.3152], ["O", 0.5388, 0.8105, 0.3337], ["P", 0.6521, 0.6282, 0.5482], ["P", 0.5007, 0.3351, 0.6889], ["P", 0.4643, 0.47, 0.4995], ["O", 0.4405, 0.9283, 0.4368], ["O", 0.5732, 0.8979, 0.5867], ["O", 0.8761, 0.5957, 0.9423], ["O", 0.5708, 0.0526, 0.7506], ["O", 0.5394, 0.2266, 0.6589], ["O", 0.404, 0.3109, 0.7664], ["Hf", 0.3084, 0.1916, 0.8566], ["P", 0.1193, 0.501, 0.3959], ["P", 0.5767, 0.7161, 0.2569], ["O", 0.6964, 0.8489, 0.9792], ["O", 0.9967, 0.6378, 0.7696], ["O", 0.912, 0.7372, 0.3104], ["O", 0.7212, 0.6689, 0.0511], ["O", 0.2906, 0.9787, 0.1231], ["O", 0.2953, 0.1688, 0.1345], ["O", 0.5483, 0.746, 0.735], ["O", 0.6798, 0.6077, 0.6607], ["O", 0.9755, 0.2072, 0.4546], ["O", 0.8434, 0.5675, 0.1638], ["P", 0.1076, 0.6571, 0.0724], ["Hf", 0.3935, 0.6889, 0.0469], ["Hf", 0.4611, 0.485, 0.225], ["O", 0.008, 0.4759, 0.8893], ["O", 0.5706, 0.7123, 0.5393], ["O", 0.2288, 0.454, 0.8301], ["O", 0.5899, 0.5226, 0.5007], ["O", 0.6395, 0.4916, 0.9179], ["O", 0.2108, 0.5371, 0.469], ["O", 0.3431, 0.7422, 0.4145], ["P", 0.9295, 0.3646, 0.9413], ["Hf", 0.8547, 0.743, 0.1604], ["O", 0.4004, 0.3398, 0.17], ["O", 0.453, 0.3683, 0.576], ["Hf", 0.8944, 0.6292, 0.4173], ["O", 0.9389, 0.4193, 0.2466], ["P", 0.3157, 0.2913, 0.0955], ["O", 0.797, 0.8876, 0.151], ["O", 0.4368, 0.4297, 0.392], ["O", 0.4314, 0.5276, 0.7965], ["O", 0.0442, 0.5824, 0.3798], ["O", 0.0419, 0.4037, 0.4627]]}, "run_times": ["r²SCAN and HSE06 on the channel's crystal in our DFT code (4 atoms): 11 s on 16 vCPUs (Intel Xeon).", "melt, quench and vibrations of the glass with PET-MAD, 6 runs (107 atoms): 994 to 3,502 s each on 4 vCPUs (AMD EPYC, Intel Xeon).", "r²SCAN relaxation of the glass in our DFT code, 6 runs (107 atoms): 301 to 985 s each on 16 vCPUs (AMD EPYC, Intel Xeon).", "levels of the glass in our DFT code, once with HSE06 and twice with dielectric-dependent PBE0, 6 runs (107 atoms): 343 to 1,251 s each on 16 vCPUs (AMD EPYC, Intel Xeon).", "melt and quench of the insulator on the channel with PET-MAD, 10 runs (291 atoms): 804 to 2,392 s each on 16 vCPUs (AMD EPYC, Intel Xeon).", "r²SCAN relaxation of the stack in our DFT code, 10 runs (381 atoms): 483 to 1,028 s each on 16 vCPUs (AMD EPYC, Intel Xeon)."]}